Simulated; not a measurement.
{"formula": "Sc5CuIn3", "space_group": "P6_3/mcm", "property": "thermal expansion", "method": {"name": "harmonic phonons by finite displacements in r²SCAN", "program": "Our DFT code for the forces and phonopy 4.13 for the interpolation, with our own scripts for the force constants and sums", "known_error": "In our tests of r²SCAN, 11 of 136 crystals with a measured structure had an imaginary mode, and in 7 crystals whose lowest mode was at 20i to 73i cm⁻¹, VASP's lay within 9 cm⁻¹ of it."}, "notes": ["The electrons are smeared by 0.15 eV, which weakens any anomaly that comes from the Fermi surface.", "In a metal an imaginary mode can depend on the functional: in our test on a compound without moments, one of about 70i cm⁻¹ in r²SCAN was a real 75 in PBEsol.", "The k-points can move a metal's low modes far: in our tests a denser mesh raised one by half in one metal, and made a large imaginary one real in another."], "caution": "Some of these results are doubtful; see the notes after them.", "values": {"mean_linear_expansion_at_300_K_1e-6_per_K": null}, "structure": {"cell": {"a": 8.633, "c": 6.167}, "sites": [["Sc", "4d", "1/3", "2/3", 0], ["Sc", "6g", 0.2566, 0, 0.25], ["Cu", "2b", 0, 0, 0], ["In", "6g", 0.6079, 0, 0.25]], "relaxed_in": "r²SCAN", "starting_structure": "a calculated one from the Open Quantum Materials Database"}, "ground_state": {"method": "r²SCAN", "program": "our DFT code", "energy_above_hull_meV_per_atom": 37, "magnetic_order": "none"}, "notes_on_the_results": {"notes": ["No expansion was calculated, since the quasi-harmonic approximation needs every phonon to be real.", "The imaginary modes weren't calculated again with more k-points, although too few can make one where the bands are steep.", "There are imaginary modes at 4 of the 4 wavevectors that were calculated. The lowest calculated mode is 72i cm⁻¹ at Γ. It has 66% of its kinetic energy on Cu, 24% on Sc and 11% on In. Cu moves furthest. So the crystal, as calculated, would distort at 0 K, unless zero-point motion prevents it. Heat can make such a structure stable, which harmonic phonons can't show."]}, "run_times": {"this_property": ["Our DFT code, r²SCAN single point (18 atoms, 6×6×6 k-mesh): 41 s on 4 vCPUs (AMD EPYC).", "Our DFT code, r²SCAN single point, 29 runs: from 56 s (18 atoms, 6×6×6 k-mesh) to 3.4 min (36 atoms, 108 k-points) on 16 vCPUs, summing to 58 min.", "phonopy, phonon spectrum and thermal properties from given force constants (18 atoms): 2 s on 4 vCPUs (Intel Xeon).", "phonopy, phonon density of states from given force constants (18 atoms): 2 s on 4 vCPUs (Intel Xeon).", "Together these used 16 vCPU-hours."]}}